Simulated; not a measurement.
{"formula": "SrMg2Sb2", "space_group": "P-3m1", "property": "point defect", "of": {"defect": "interstitial Mg"}, "method": {"name": "r²SCAN+rVV10 supercell at one k-point, searched from several starting structures in PBEsol, corrected for its size, and set against HSE06's band edges", "program": "VASP 6.6.1, with our DFT code for the band edges and the permittivity, and pydefect 0.10.1 for the correction"}, "notes": ["Charges from +2 to 0 were calculated, in a supercell of 50 atoms whose images lie 11.3 Å apart. There, at one mean-value k-point, away from Γ, VASP relaxed six defect structures with PBEsol, and then, with r²SCAN+rVV10, the best at each charge that the defect held. A relaxation stops, often at its first step in the second functional, once it is predicted to gain under 4 meV more in the first or 8 meV in the second, and that gain is counted. One that runs out of steps may have up to 50 meV left. The size correction (after Kumagai and Oba) uses a static permittivity of 13.2 to 14.6 by axis.", "Only its likeliest places were calculated, so a lower one may have been missed. Only the nearest neighbours are listed, so longer bonds may be left out.", "The remaining notes are on the crystal's structure and ground state.", "The gap in r²SCAN+rVV10 is typically 20 to 30% too narrow, by our tests.", "With spin–orbit coupling a gap in r²SCAN+rVV10 is usually too narrow, so it needn't be nearer the real one than the gap without."], "caution": "Some of these results are doubtful; see the notes after them.", "structure": {"cell": {"a": 4.708, "c": 7.821}, "sites": [["Sr", "1a", 0, 0, 0], ["Mg", "2d", "1/3", "2/3", 0.3723], ["Sb", "2d", "1/3", "2/3", 0.7429]], "relaxed_in": "r²SCAN+rVV10", "starting_structure": "a measured one from the Crystallography Open Database"}, "values": {"host_band_gap_eV": 1.5, "stable_charges": [2, 1, 0], "further_charges_may_be_stable": true, "transition_levels": [{"charges": "+2/+1", "above_valence_band_eV": 0.83, "below_conduction_band_eV": 0.67}, {"charges": "+1/0", "above_valence_band_eV": 1.13, "below_conduction_band_eV": 0.37}], "formation_energy_with_fermi_level_at_valence_band_top_eV": {"+2": -0.54, "+1": 0.29, "0": 1.42}, "formation_energy_with_fermi_level_in_mid_gap_eV": 0.96, "growth_for_these_energies": {"favours_the_defect": "most", "chemical_potentials_from_elements_at_0_K_eV": {"Mg": 0.0}, "in_equilibrium_with": ["elemental Mg"]}, "opposite_growth": {"chemical_potentials_from_elements_at_0_K_eV": {"Mg": -1.1}, "in_equilibrium_with": ["solid SrSb₂ from the Materials Project"], "adds_to_formation_energy_eV": 1.1}, "unpaired_electrons": {"+2": 0, "+1": 1, "0": 0}}, "ground_state": {"method": "r²SCAN+rVV10", "program": "our DFT code", "energy_above_hull_meV_per_atom": 0, "magnetic_order": "none"}, "notes_on_the_results": {"notes": ["Aligned by the mean electrostatic potential, HSE06's valence-band top lies 0.18 eV below r²SCAN+rVV10's, and its conduction-band bottom 0.04 eV above r²SCAN+rVV10's, whose gap is 1.28 eV with the supercell's settings. These values leave out spin–orbit coupling, which narrows the ground state's gap by 0.21 eV. Unless it is said below, a deep level stays put while those edges move, so its depth changes by that edge's shift.", "At a charge of +1 and 0 the electron has a wide orbital made of the band's own states, so that electron's energy is counted from the conduction-band bottom, and moves with it from r²SCAN to HSE06.", "At a charge of +2, it has 6 Mg at 3.08 Å, 6 Sb at 3.19 to 3.23 Å and 2 Sr at 3.95 to 3.98 Å. At a charge of +1, with one unpaired electron and 31% of the atoms' spin on one Mg, it has 6 Mg at 3.07 Å, 6 Sb at 3.24 Å and 2 Sr at 3.93 Å. At a charge of 0, it has 6 Mg at 3.03 to 3.07 Å, 6 Sb at 3.26 Å and 2 Sr at 3.89 Å.", "The following capture's numbers are only for information, and aren't settled, since a carrier has a wide orbital, which so small a cell confines. At a charge of +1 the defect can capture a hole from the valence-band top, which frees 0.83 eV. The atoms then move, by 1.3 amu^½ Å in mass-weighted distance, and give 0.10 eV to phonons, so the emission peaks at 0.73 eV. Of that relaxation, 0.06 eV is the correction for the cell's size, mostly for the ions' polarisation beyond it. The motion and its forces are only those within the cell. They relax too little within the cell for the phonons' energy to be told from noise, but by a classical estimate the band is 0.17 eV wide at half its height at 300 K. As it came, that energy is 21 meV, for a Huang–Rhys factor of 4.8, which is only for information. The two states' parabolas cross 1.3 eV up, which is the classical barrier to capture without light. Any error in HSE06's gap passes into these energies.", "No run was made at a negative charge, since the search stops where PBEsol shows no level of the defect's own for more electrons, so such a state isn't ruled out.", "With the Fermi level less than 0.27 eV above the valence-band top its energy is below zero, so it would form until it had pushed the Fermi level back."], "on_the_method": {"known_error": "This sort of defect wasn't checked systematically, but donors' levels deeper than 0.1 eV were 0.4 eV from measured ones on average, and anion vacancies' 0.6 eV; formation energies were 0.5 eV off for Schottky and Frenkel pairs, nearly all in halides, and a like calculation of neutral oxygen vacancies was 0.8 eV off."}}, "run_times": {"this_property": ["Our DFT code, r²SCAN single point, 2 runs (5 atoms): 5 s (75 k-points) and 7 s (288 k-points) on 4 vCPUs (AMD EPYC).", "Our DFT code, r²SCAN single point with band energies, 2 runs (5 atoms, 75 k-points): 6 s (bands at 22 k-points) and 9 s (bands at 68 k-points) on 4 vCPUs (AMD EPYC).", "Our DFT code, HSE06 single point with band energies (5 atoms, 144 k-points, bands at 1 k-point): 16 s on 16 vCPUs (AMD EPYC).", "Our DFT code, r²SCAN single point with band energies (5 atoms, 144 k-points, bands at 4 k-points): 3 s on 4 vCPUs (AMD EPYC).", "Our DFT code, r²SCAN DFPT Γ-point phonons, permittivity and Born charges with their ground state (5 atoms, 144 k-points, 405-point k-mesh for the density and further k-points of its own for the field's response): 48 s on 16 vCPUs (Intel Xeon).", "pydefect, finite-size charge corrections, 8 runs: 2 to 3 s each on 4 vCPUs (AMD EPYC), summing to 18 s.", "Its runs, timed or not, include those on the perfect crystal, and any on an element, but not those behind its hull of competing phases."]}}